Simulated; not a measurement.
{"formula": "LiHf2Al9", "space_group": "P4/mmm", "property": "orbital make-up of the electronic states", "method": {"name": "r²SCAN, with Löwdin's projections of the states", "program": "our DFT code", "known_error": "In our tests on 61 crystals, our DFT code and VASP agreed within 0.05 eV on a centre and 1 point on a share nine times in ten, but another choice of orbitals often changes a share by 10 to 60% of itself, and typically moves a centre by 0.1 eV, or by 0.3 for an early metal's d and 0.7 for a metal's p."}, "notes": ["Our DFT code projects the states on free atoms' orbitals, made orthogonal by Löwdin's method, and our own script averages over energy, so counts and shares are approximate.", "A shell's centre is the mean energy of the middle 80% of its filled states, over all its element's atoms, and its marks are the means around their 10% and 90% points. Its count includes its share of the bonds, so a formally empty shell has one too.", "Energies are from the Fermi level, and states are counted down to −17 eV. A shell may have gaps between its marks, so its centre is a mean and needn't be a level. Weight in a distant band can pull a mark far out, and the centre too.", "Densities of states are of both spins, and are converged to about 5%, except beside narrow peaks and in dips. Those at the Fermi level are averaged over about 0.1 eV, so beside a steep edge they take in its tail.", "The rest of the states lies in shells that aren't named, such as most elements' outer s, or in no orbital, as between the atoms. Most metals' empty p shells aren't projected on, so their neighbours' counts and shares take in part of that weight.", "These states are calculated without spin–orbit coupling, which would split Hf 5d."], "values": {"filled_shells": {"Hf 5d": {"electrons_per_atom": 3.6, "centre_eV": -2.83, "lower_mark_eV": -6.1, "upper_mark_eV": -0.6}, "Al 3p": {"electrons_per_atom": 2.2, "centre_eV": -4.0, "lower_mark_eV": -8.1, "upper_mark_eV": -1.1}}, "states_at_the_fermi_level_per_eV_per_atom": 0.38, "mean_states_per_eV_per_atom_in_ranges_from_the_fermi_level": {"−1.5 to 0 eV": 0.27, "−0.3 to 0 eV": 0.36, "0 to 0.3 eV": 0.37, "0 to 1.5 eV": 0.45}, "shares_at_the_fermi_level_percent": {"Al 3p": 45, "Hf 5d": 32, "the rest": 23}, "states_at_the_fermi_level_per_eV_per_atom_of_its_element": {"Hf 5d": 0.73, "Al 3p": 0.23}}, "structure": {"cell": {"a": 4.039, "c": 12.123}, "sites": [["Li", "1a", 0, 0, 0], ["Hf", "2g", 0, 0, 0.3329], ["Al", "1c", 0.5, 0.5, 0], ["Al", "2e", 0, 0.5, 0.5], ["Al", "2h", 0.5, 0.5, 0.3308], ["Al", "4i", 0, 0.5, 0.1603]], "relaxed_in": "r²SCAN", "starting_structure": "a calculated one from the Alexandria database"}, "ground_state": {"method": "r²SCAN", "program": "our DFT code", "energy_above_hull_meV_per_atom": 18, "magnetic_order": "none"}, "notes_on_the_results": {"notes": ["Within 1.5 eV of the Fermi level the density of states, per eV and atom and averaged over about 0.1 eV, is highest (0.55) at +0.80 eV. Within 1.5 eV of the Fermi level it is lowest (0.17) at −1.00 eV."]}, "run_times": {"this_property": ["Our DFT code, r²SCAN single point with density of states (12 atoms, 243 k-points, 1,536-point k-mesh for the density of states): 17 s on 16 vCPUs (Intel Xeon)."]}}